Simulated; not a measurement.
{"formula": "CoAlSi", "space_group": "F-43m", "property": "orbital make-up of the electronic states", "method": {"name": "r²SCAN, with Löwdin's projections of the states", "program": "our DFT code", "known_error": "In our tests on 61 crystals, our DFT code and VASP agreed within 0.05 eV on a centre and 1 point on a share nine times in ten, but another choice of orbitals often changes a share by 10 to 60% of itself, and typically moves a centre by 0.1 eV, or by 0.3 for an early metal's d and 0.7 for a metal's p."}, "notes": ["Our DFT code projects the states on free atoms' orbitals, made orthogonal by Löwdin's method, and our own script averages over energy, so counts and shares are approximate.", "A shell's centre is the mean energy of the middle 80% of its filled states, over all its element's atoms, and its marks are the means around their 10% and 90% points. Its count includes its share of the bonds, so a formally empty shell has one too.", "Energies are from the Fermi level, and states are counted down to −12 eV, or −17 for Al 3p and Si 3p. A shell may have gaps between its marks, so its centre is a mean and needn't be a level. Weight in a distant band can pull a mark far out, and the centre too.", "Densities of states are of both spins, and are converged to about 5%, except beside narrow peaks and in dips. Those at the Fermi level are averaged over about 0.1 eV, so beside a steep edge they take in its tail.", "The rest of the states lies in shells that aren't named, such as most elements' outer s, or in no orbital, as between the atoms. Most metals' empty p shells aren't projected on, so their neighbours' counts and shares take in part of that weight.", "The remaining notes are on the crystal's structure and ground state.", "r²SCAN puts the magnetic metals Cr, Fe and Co too low in energy beside many of their compounds, so one that has been made can seem unstable, most of all where that element is among its competing phases."], "values": {"filled_shells": {"Co 3d": {"electrons_per_atom": 8.1, "centre_eV": -1.81, "lower_mark_eV": -3.8, "upper_mark_eV": -0.6}, "Al 3p": {"electrons_per_atom": 2.0, "centre_eV": -4.47, "lower_mark_eV": -9.7, "upper_mark_eV": -0.8}, "Si 3p": {"electrons_per_atom": 2.8, "centre_eV": -3.91, "lower_mark_eV": -6.9, "upper_mark_eV": -1.1}}, "states_at_the_fermi_level_per_eV_per_atom": 0.62, "mean_states_per_eV_per_atom_in_ranges_from_the_fermi_level": {"−1.5 to 0 eV": 1.06, "−0.3 to 0 eV": 0.74, "0 to 0.3 eV": 0.56, "0 to 1.5 eV": 0.35}, "shares_at_the_fermi_level_percent": {"Co 3d": 51, "Si 3p": 23, "Al 3p": 17, "the rest": 10}, "states_at_the_fermi_level_per_eV_per_atom_of_its_element": {"Co 3d": 0.94, "Al 3p": 0.32, "Si 3p": 0.42}}, "structure": {"cell": {"a": 5.454}, "sites": [["Co", "4a", 0, 0, 0], ["Al", "4c", 0.25, 0.25, 0.25], ["Si", "4d", 0.75, 0.75, 0.75]], "relaxed_in": "r²SCAN", "starting_structure": "a calculated one from the Open Quantum Materials Database"}, "ground_state": {"method": "r²SCAN", "program": "our DFT code", "energy_above_hull_meV_per_atom": 106, "magnetic_order": "none"}, "notes_on_the_results": {"notes": ["Within 1.5 eV of the Fermi level the density of states, per eV and atom and averaged over about 0.1 eV, is highest (2.32) at −1.35 eV. It stays above half of that from −1.68 to −1.12 eV, which reaches beyond those 1.5 eV. Within 1.5 eV of the Fermi level it is lowest (0.15) at the upper end of that range.", "The remaining notes are on the crystal's structure and ground state.", "Another structure of this formula, one from Alexandria in space group P2_1/m, lies 39 meV per atom below the crystal."]}, "run_times": {"this_property": ["Our DFT code, r²SCAN single point with density of states (3 atoms, 11×11×11 k-mesh, 21×21×21 k-mesh for the density of states): 12 s on 4 vCPUs (AMD EPYC)."]}}